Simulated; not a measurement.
{"formula": "Cs2RbCrCl6", "space_group": "Fm-3m", "property": "effective masses", "method": {"name": "r²SCAN+U+rVV10 without spin–orbit coupling or phonons, as the bare bands' conductivity masses, averaged over each edge's carriers at 300 K", "program": "The DFT code and BoltzTraP2 26.3.1"}, "notes": ["The distance to the next band is the least at one k-point, among the states within 0.1 eV of the edge.", "The masses are averaged over magnetic domains.", "The moments are held in their order, which a real crystal may have lost at 300 K. Another order, even of nearly the same energy, can halve or double a heavy mass.", "These masses can depend strongly on the U, and with the same U two codes differed by a quarter in one of our tests. Real carriers in such a crystal may hop as small polarons, which are left out.", "The remaining notes are on the crystal's structure and ground state.", "In our tests on five chlorides and bromides, the gap in r²SCAN with a U was up to 1.5 eV too narrow.", "r²SCAN+U+rVV10 can choose the wrong magnetic order, or give one to a crystal that really has none."], "caution": "Some of these results are doubtful; see the notes after them.", "structure": {"cell": {"a": 10.765}, "sites": [["Cs", "8c", 0.25, 0.25, 0.25], ["Rb", "4a", 0, 0, 0], ["Cr", "4b", 0.5, 0.5, 0.5], ["Cl", "24e", 0.2816, 0, 0]], "relaxed_in": "r²SCAN+U+rVV10 (U = 1 eV on Cr)", "starting_structure": "a calculated one from the Alexandria database"}, "values": {"electron_mass_mₑ": 15, "electron_density_of_states_mass_mₑ": 12, "effective_density_of_conduction_states_at_300_K_per_cm3": 9.8e+20, "distance_to_the_next_conduction_band_of_its_spin_eV": 0.0, "hole_mass_mₑ": 17, "hole_density_of_states_mass_mₑ": 20, "effective_density_of_valence_states_at_300_K_per_cm3": 2.2e+21, "distance_to_the_next_valence_band_of_its_spin_eV": 0.0}, "ground_state": {"method": "r²SCAN+U+rVV10", "program": "dft", "energy_above_hull_meV_per_atom": 11, "magnetic_order": "antiferromagnetic"}, "notes_on_the_results": {"notes": ["The magnetic cell is twice as large as the crystal's primitive cell. That folds the bands, so the next band can be the same one, brought from another wavevector.", "The remaining notes are on the crystal's structure and ground state.", "The spins lie 7.6 Å or more apart and hardly couple, so they would be paramagnetic at all but the lowest temperatures."], "on_the_method": {"known_error": "We have no test on magnets or on bands as narrow as its electrons' and holes', whose masses depend strongly on the functional and the U, and whose real carriers often hop as small polarons."}}, "run_times": {"this_property": ["r²SCAN+U+rVV10 single point with band energies, 5 runs (20 atoms, 64 k-points, spin-polarised): from 31 s (bands at 16 k-points) to 3.6 min (bands at 320 k-points) on 16 vCPUs, summing to 7.5 min.", "BoltzTraP2, band interpolation and Boltzmann transport (20 atoms, 30 bands, 301 irreducible k-points): 8 s on 4 vCPUs (AMD EPYC).", "Together these used 2.0 vCPU-hours."]}}